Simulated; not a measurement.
{"formula": "TiTa2O6", "space_group": "P4_2/mnm", "property": "effective masses", "method": {"name": "r²SCAN+U without spin–orbit coupling or phonons, as the bare bands' conductivity masses, averaged over each edge's carriers at 300 K", "program": "The DFT code and BoltzTraP2 26.3.1"}, "notes": ["A carrier's mass is the harmonic mean over directions.", "The distance to the next band is the least at one k-point, among the states within 0.1 eV of the edge.", "The masses are averaged over magnetic domains.", "The moments are held in their order, which a real crystal may have lost at 300 K. Another order, even of nearly the same energy, can halve or double a heavy mass.", "These masses can depend strongly on the U, and with the same U two codes differed by a quarter in one of our tests. Real carriers in such a crystal may hop as small polarons, which are left out.", "The remaining notes are on the crystal's structure and ground state.", "r²SCAN+U can choose the wrong magnetic order, or give one to a crystal that really has none.", "A U can give moments to a compound with one d electron that really has none, as it does the metal SrVO₃, and VO₂, whose ions really pair."], "caution": "Some of these results are doubtful; see the notes after them.", "structure": {"cell": {"a": 4.814, "c": 9.145}, "sites": [["Ti", "2a", 0, 0, 0], ["Ta", "4e", 0, 0, 0.3292], ["O", "4f", 0.3139, 0.3139, 0], ["O", "8j", 0.2924, 0.2924, 0.3227]], "relaxed_in": "r²SCAN+U (U = 1.4 eV on Ti)", "starting_structure": "a calculated one from the Alexandria database"}, "values": {"electron_mass_mₑ": 2.5, "electron_masses_by_direction_mₑ": {"in the ab plane": 4.8, "along c": 1.3}, "electron_density_of_states_mass_mₑ": 4.1, "effective_density_of_conduction_states_at_300_K_per_cm3": 2e+20, "distance_to_the_next_conduction_band_of_its_spin_eV": 0.15, "hole_mass_mₑ": 8.0, "hole_masses_by_direction_mₑ": {"in the ab plane": 7.3, "along c": 10}, "hole_density_of_states_mass_mₑ": 12, "effective_density_of_valence_states_at_300_K_per_cm3": 1e+21, "distance_to_the_next_valence_band_of_its_spin_eV": 0.0}, "ground_state": {"method": "r²SCAN+U", "program": "dft", "energy_above_hull_meV_per_atom": 18, "magnetic_order": "antiferromagnetic"}, "notes_on_the_results": {"notes": ["The gap of these bands, 0.43 eV, is well under HSE06's, 0.94, but HSE06 can overstate the gaps of such compounds, so either may be the nearer.", "The real crystal may be a metal, without these band edges.", "The magnetic cell is twice as large as the crystal's primitive cell. That folds the bands, so the next band can be the same one, brought from another wavevector."], "on_the_method": {"known_error": "We have no test on magnets or on bands as narrow as its holes', whose masses depend strongly on the functional and the U, and whose real carriers often hop as small polarons."}}, "run_times": {"this_property": ["r²SCAN+U single point with band energies, 7 runs (36 atoms, 96 k-points, spin-polarised): from 51 s (bands at 2 k-points) to 11 min (bands at 320 k-points) on 16 vCPUs, summing to 32 min.", "BoltzTraP2, band interpolation and Boltzmann transport (36 atoms, 20 bands, 481 irreducible k-points): 20 s on 4 vCPUs (AMD EPYC).", "Together these used 8.5 vCPU-hours."]}}